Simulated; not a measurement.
{"molecule": "AlCl(OMe)", "what": "The cross section and rate for the ionisation of chloro(methoxo)aluminium by electrons, with its polarisability, in the gas", "formula": "CH3AlClO", "ligands": {"OMe": "methoxo"}, "about": "Each species is calculated as one molecule in vacuum, in its lowest form found. Molecules are chosen to fill series, and some have never been made.", "series": ["The ions of MCl(OMe), in the gas", "The ions of Al(OMe)X, in the gas", "The ions of AlClX, in the gas", "The ions of AlClₙ(OMe), in the gas", "The ions of AlCl₂₋ₙ(OMe)ₙ, in the gas"], "method": {"structure": "The lowest form found of the neutral, a doublet, from starts that the learned potential OrbMol-v2 proposed. It was relaxed in ωB97X-D3(BJ), in PySCF.", "cross_section": "The binary-encounter-Bethe (BEB) model of Kim and Rudd (Phys. Rev. A 50, 3954), a formula with no fitted constant, on the binding and kinetic energies of Hartree–Fock orbitals from PySCF 2.15.1. Those are in def2-TZVP. The level with the largest share (95%) of the orbital that ωB97X-D3(BJ)'s ion lacks is moved to ωB97M-V's vertical ionisation energy, as is any that lies above that, and the others keep Hartree–Fock's energies, which are often too deep. The rates depend strongly on those levels, so they're rougher than the peak. It's the total over all the ions that a collision gives, but leaves out excitation followed by autoionisation. Orbitals of like energies are listed together. Atoms beyond Ne have that basis uncontracted, and SBKJC core potentials, after Huo and Kim (Chem. Phys. Lett. 319, 576). Ionisation from those cores is left out.", "on_G₀W₀'s_levels": "The same sum, on ωB97X-D3(BJ)'s orbitals in that basis, with their binding energies from PySCF's G₀W₀ (density-fitted, by analytic continuation), and with no level moved. Each estimates a band of the photoelectron spectrum, without spin–orbit coupling, though beyond about 20 eV a real band often breaks up into satellites. Levels that DFT puts deeper than 40 eV only keep DFT's energies, and are marked so. A level's make-up is Löwdin's, in the free atoms' orbitals. Each spin has levels of its own, which only roughly stand for the ion's multiplets.", "dipole_and_polarisability": "ωB97M-V without its VV10 term, in PySCF, with all electrons in x2c-TZVPPall and diffuse functions. The polarisability is the electronic part alone, from the dipole in small static fields."}, "checks_against_measurements": ["On 13 measured peak cross sections of main-group molecules (etchants, CO2 and halides of Si, Ga, Ge and Sn), BEB on Hartree–Fock's levels is off by a mean of 1.54 Å² (20.6%), and it misses the limits that were set beforehand (20% in values, 50% in their differences, and 85% of those with the right sign). Its mean signed error is -9.8%, and its largest is 3.71 Å². Its differences between related molecules are 38% off, and 10 of the 11 that are clearly not zero have the right sign. On those 13, BEB on G₀W₀'s levels is off by 22.7%, and misses the limits too. On 7 more (alcohols, oxides of nitrogen and C2H2), which are too few to judge, the two are off by 12.5% and 20.6%, or 16.1% and 19.5% with a rough value for SiMe4.", "The rates, and the cross sections away from the peak, aren't checked.", "On 240 measured photoelectron bands up to 20 eV, of 50 small closed-shell molecules with no metal (matched in order), G₀W₀ is off by a mean of 0.24 eV (1.6%) and at most 1.0 eV, which passes the limit of 3% that was set beforehand. On 58 measured first bands of closed shells, many with heavy atoms, G₀W₀ is off by a mean of 0.15 eV (1.3%) and at most 0.5 eV, which passes the limit of 3% that was set beforehand. Radicals' aren't checked.", "On 16 measured polarisabilities (of hydrides, halides, three metallocenes and OsO4), ωB97M-V is off by a mean of 0.31 Å³ (3.6%), which passes the limit of 6% that was set beforehand, as do its trends. It had no case like this one, so this counts as unchecked."], "vertical_ionisation_energy_eV": {"ωB97M-V": 8.48, "PBE0-D3(BJ)": 8.7, "r²SCAN-D4": 8.71, "B2GP-PLYP-D3(BJ)": 8.59, "CCSD(T)": 8.58}, "Hartree–Fock_orbitals_[binding_eV,kinetic_eV,electrons]": [[9.2, 14.1, 1, "moved to the ionisation energy"], [12.2, 45.7, 2], [12.5, 37.5, 3], [12.8, 25.4, 2], [12.8, 31.2, 1], [14.4, 22.7, 1], [14.9, 22.4, 1], [16.6, 40.8, 2], [16.9, 34.0, 2], [17.8, 40.8, 2], [25.0, 41.8, 2], [29.2, 14.3, 2], [36.1, 69.7, 2], [306.8, 436.0, 2], [558.9, 794.4, 2]], "BEB_cross_section_Å²": {"10 eV": 0.234, "12 eV": 0.525, "15 eV": 1.61, "20 eV": 3.88, "30 eV": 7.06, "50 eV": 9.62, "70 eV": 10.1, "100 eV": 9.8, "200 eV": 7.71, "500 eV": 4.5, "1000 eV": 2.72}, "its_peak": {"eV": 72, "Å²": 10.1}, "BEB_rate_coefficient_for_Maxwellian_electrons_m³_per_s": {"kT = 2 eV": {"value": 3.4e-16, "with_the_methods'_highest_and_lowest_ionisation_energies": [3e-16, 3.4e-16]}, "kT = 3 eV": {"value": 2.4e-15, "with_the_methods'_highest_and_lowest_ionisation_energies": [2.2e-15, 2.4e-15]}, "kT = 5 eV": {"value": 1.4e-14, "with_the_methods'_highest_and_lowest_ionisation_energies": [1.4e-14, 1.4e-14]}, "kT = 10 eV": {"value": 7.2e-14, "with_the_methods'_highest_and_lowest_ionisation_energies": [7.1e-14, 7.2e-14]}}, "on_G₀W₀'s_levels": {"G₀W₀_levels_[binding_eV,kinetic_eV,electrons,make-up]": [[8.9, 15.4, 1, "46% Al 3s, 30% Al 3p"], [11.2, 51.2, 3, "65% O 2p"], [11.4, 52.1, 1, "64% O 2p"], [12.2, 23.0, 4, "88% Cl 3p"], [13.8, 22.9, 1, "75% Cl 3p"], [14.1, 23.2, 1, "72% Cl 3p"], [15.5, 38.3, 2, "40% C 2p, 34% O 2p"], [15.7, 32.7, 2, "48% C 2p, 24% O 2p"], [16.5, 41.2, 2, "46% O 2p, 26% C 2p"], [22.5, 43.7, 2, "37% C 2s, 31% H 1s"], [24.8, 14.4, 2, "86% Cl 3s"], [30.8, 69.9, 2, "66% O 2s"], [280.8, 435.6, 2, "99% C 1s", "DFT's"], [522.6, 793.8, 2, "100% O 1s", "DFT's"]], "BEB_cross_section_Å²": {"10 eV": 0.141, "12 eV": 0.503, "15 eV": 1.9, "20 eV": 4.53, "30 eV": 8.04, "50 eV": 10.8, "70 eV": 11.2, "100 eV": 10.8, "200 eV": 8.43, "500 eV": 4.88, "1000 eV": 2.94}, "its_peak": {"eV": 70, "Å²": 11.2}, "BEB_rate_coefficient_for_Maxwellian_electrons_m³_per_s": {"kT = 2 eV": 3.3e-16, "kT = 3 eV": 2.6e-15, "kT = 5 eV": 1.6e-14, "kT = 10 eV": 8.2e-14}, "agreement": "Its first level, at 8.91 eV, is 5% above ωB97M-V's vertical ionisation energy. Its peak is 11% above that on Hartree–Fock's levels, and its rate at kT = 3 eV is 9% above theirs."}, "in_ωB97M-V": {"dipole_moment_D": 1.0, "mean_polarisability_Å³": 9.4}, "atoms_in_ωB97X-D3(BJ)_Å": "Al 0.000 0.000 0.000; Cl 0.321 -1.899 0.873; C -1.301 1.225 2.226; O -0.774 1.180 0.916; H -1.190 0.266 2.744; H -0.784 1.996 2.803; H -2.365 1.478 2.184", "run_times": ["ωB97X-D3(BJ) relaxations of a neutral species, with its vibrations, and its single points in four functionals and with spin–orbit coupling, and its ions at that structure, its Hartree–Fock orbitals and its dipole in small fields, in PySCF (7 atoms): 349 s on 4 vCPUs (Intel Xeon).", "ωB97X-D3(BJ) single points of a neutral and its cation, with the neutral's Hartree–Fock orbitals and G0W0 levels, in PySCF (7 atoms): 52 s on 4 vCPUs (AMD EPYC)."]}